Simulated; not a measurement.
{"formula": "Cr3Ir5", "space_group": "I4/mmm", "property": "Bader charges", "method": {"name": "r²SCAN, with Bader's analysis of the density", "program": "our DFT code", "known_error": "In our tests on over 100 crystals, our DFT code's and VASP's mean charges of an element differed by 0.01 e in the median, and by about 0.3 e at most, in perchlorates, where our DFT code's match a calculation with all the electrons."}, "notes": ["Sites are numbered by element in the order of the structure's list, and are given only where an element's atoms differ by 0.05 e or more.", "A Bader charge is not an oxidation state: in a salt it's usually smaller, and in an alloy it also counts how the atoms share the space.", "Our own script averages the atoms' charges, and gives any maximum of the density on a bond between two like atoms of a non-metal or metalloid to those atoms.", "Electrons between the atoms, as in an electride, count as an atom's unless the density has a maximum there.", "The values leave out spin–orbit coupling.", "The remaining notes are on the crystal's structure and ground state.", "r²SCAN can give a metal moments that are too large, or that the real one lacks, and can choose the wrong order.", "r²SCAN's large moments on Cr made several metals' volumes over 5% too large in our tests."], "values": {"mean_charges_e": {"Cr": 1.0, "Ir": -0.6}, "charges_of_unlike_sites_e": {"Cr1": 1.12, "Cr2": 0.95, "Ir1": -0.34, "Ir2": -0.67}, "mean_basin_volumes_Å3": {"Cr": 9.3, "Ir": 16.4}}, "structure": {"cell": {"a": 3.808, "c": 15.135}, "sites": [["Cr", "2a", 0, 0, 0], ["Cr", "4e", 0, 0, 0.2477], ["Ir", "2b", 0, 0, 0.5], ["Ir", "8g", 0, 0.5, 0.1252]], "relaxed_in": "r²SCAN", "starting_structure": "a calculated one from the Alexandria database"}, "ground_state": {"method": "r²SCAN", "program": "our DFT code", "energy_above_hull_meV_per_atom": 0, "magnetic_order": "antiferromagnetic"}, "run_times": {"this_property": ["Our DFT code, r²SCAN single point with Bader charges (16 atoms, 392 k-points, spin-polarised): 37 s on 16 vCPUs (Intel Xeon)."]}}